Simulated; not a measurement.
{"formula": "Hf3Cu4", "space_group": "I4/mmm", "property": "plasma frequency and Fermi velocity", "method": {"name": "r²SCAN", "program": "The DFT code and BoltzTraP2 26.3.1", "known_error": "In our tests on 28 metals, its plasma frequencies missed the measured ones by 13% in the median and were mostly too high, most of all in the magnets Fe and FeSn, at 1.7 and 2.6 times the measured."}, "notes": ["BoltzTraP2 interpolated the bands from 456 irreducible k-points. The sums over the Fermi surface are at 300 K, without spin–orbit coupling. The plasma frequency is Drude's, unscreened. All electrons are taken to have one mean free path λ, which isn't calculated. Correlations that make electrons heavier are left out.", "These are the figures of the magnetic order that is given, and can change much with that order."], "caution": "The crystal's structure or ground state is in some doubt; see the notes after the results.", "values": {"plasma_frequency_eV": 3.9, "rms_fermi_velocity_1e5_m_per_s": 4.9, "resistivity_times_mean_free_path_1e-16_ohm_m2": 16.8, "lowest_plasma_frequency_eV": 2.25, "highest_plasma_frequency_eV": 4.5, "resistivity_times_mean_free_path_along_best_axis_1e-16_ohm_m2": 12.7, "resistivity_times_mean_free_path_along_worst_axis_1e-16_ohm_m2": 47.1, "spin_polarisation_of_current_percent": -18}, "structure": {"cell": {"a": 3.262, "c": 20.934}, "sites": [["Hf", "2a", 0, 0, 0], ["Hf", "4e", 0, 0, 0.2971], ["Cu", "4e", 0, 0, 0.129], ["Cu", "4e", 0, 0, 0.4293]], "relaxed_in": "r²SCAN", "starting_structure": "a calculated one, made by putting other elements into a structure from the Materials Project or the Crystallography Open Database and relaxing it with the learned potential PET-OMat"}, "ground_state": {"method": "r²SCAN", "program": "dft", "energy_above_hull_meV_per_atom": 38, "magnetic_order": "ferromagnetic", "kind_of_order_is_decided_in_this_method": false}, "notes_on_the_results": {"notes": ["The plasma frequency is 4.50 eV in the ab plane and 2.25 along c, with a root mean square of 3.90.", "The resistivity times λ is 12.7 × 10⁻¹⁶ Ω m² in the ab plane and 47.1 along c, with a harmonic mean of 16.8.", "The mean plasma frequency is 2.50 eV for the majority spin and 2.99 eV for the minority spin, which add in squares. In these sums the two spins have 0.20 and 0.18 states per eV and atom, with root-mean-square velocities of 4.36 and 5.44 × 10⁵ m/s. With one relaxation time, the current's spin polarisation is 18%, in favour of the minority spin.", "The remaining notes are on the crystal's structure and ground state.", "The magnetic order is undecided, since a rougher run with opposed spins, which are slight within the atomic spheres, ended near or below parallel spins and wasn't followed up. DFT often gives a metal weak moments that the real one lacks, so this one's may not be real."]}, "run_times": {"this_property": ["r²SCAN single point with band energies, 5 runs (7 atoms, 1,125 k-points, spin-polarised): from 17 s (bands at 198 k-points) to 64 s (bands at 320 k-points) on 16 vCPUs, summing to 3.2 min.", "BoltzTraP2, band interpolation and Boltzmann transport, 3 runs (7 atoms, 7 bands): from 5 s (72 irreducible k-points) to 11 s (456 irreducible k-points) on 4 vCPUs (Intel Xeon), summing to 22 s.", "Together these used 53 vCPU-minutes."]}}